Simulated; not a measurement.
{"formula": "PtRuO4", "space_group": "I4_1md", "property": "magnetic ground state among collinear orders", "method": {"name": "r²SCAN", "program": "dft", "known_error": "On insulators without a U in our tests, it told rightly whether a magnet has a net moment or is an antiferromagnet in 124 of 135, missed measured ordered moments by 0.4 μB on average, and gave an order to 9 of 22 that really have none. Its competing phases and elements may have used any of our builds. Put on one zero, their energies agreed within 0.13 meV per atom in nine of ten, but about one magnetic run in fifty ended in another state."}, "notes": ["The moments are spins alone, and a site's is that within a sphere whose radius is about 0.4 of its atom's shortest bond. That holds only a third to three quarters of a 4d or 5d ion's spin.", "A label such as O2 counts that element's sites, in the structure's order.", "The values with spin–orbit coupling rest on a further run, with no atom moved and the spins started along c. All the others leave it out.", "The magnetic orders were compared without spin–orbit coupling, which is strong on Ru, and can change which is lowest."], "caution": "Some of these results are doubtful; see the notes after them.", "structure": {"cell": {"a": 6.399, "c": 6.276}, "sites": [["Pt", "4a", 0, 0, 0], ["Ru", "4a", 0, 0, 0.4962], ["O", "8b", 0, 0.3058, 0.5008], ["O", "8b", 0, 0.3104, 0.9954]], "relaxed_in": "r²SCAN", "starting_structure": "a calculated one from the Alexandria database"}, "values": {"magnetic_order": "antiferromagnetic", "kind_of_order_is_decided_in_this_method": true, "net_moment_μB_per_formula_unit": 0.0, "site_moments_μB": {"Ru": [0.9, -0.9], "O2": [0.09, -0.09]}, "with_spin_orbit": {"sizes_of_spin_moments_μB": {"Ru": 0.9}}, "without_it_on_the_same_k_points": {"sizes_of_spin_moments_μB": {"Ru": 0.9}}, "list_of_orders": [{"order": "the ground state's order (spins opposed in all of the Ru–Ru pairs at 3.55 Å)", "energy_meV_per_magnetic_atom": -133}, {"order": "spins opposed in 3/4 of the Ru–Ru pairs at 3.55 Å", "energy_meV_per_magnetic_atom": -114}, {"order": "spins opposed in half of the Ru–Ru pairs at 3.55 Å", "energy_meV_per_magnetic_atom": -55}, {"order": "spins opposed in 1/4 of the Ru–Ru pairs at 3.55 Å", "energy_meV_per_magnetic_atom": -22}, {"order": "no moments", "energy_meV_per_magnetic_atom": 0}]}, "ground_state": {"method": "r²SCAN", "program": "dft", "energy_above_hull_meV_per_atom": 0}, "notes_on_the_results": {"notes": ["By their coarse meshes of k-points, the list's energies can be several meV off.", "Spins are opposed in all of the Ru–Ru pairs at 3.56 Å. The spins form alternating (110) layers, 2.3 Å apart.", "This is the lowest state found from ten collinear starts. The list's distances and energies, per Ru, are from rougher runs with fewer k-points, on the structure relaxed from parallel spins. With the two compared states relaxed and with the full k-points, this state lies 147 meV per Ru below the state without moments. The list leaves out further states, from +31 up.", "Without a U, the gap in r²SCAN of a compound with moments on an open d shell can be several times too narrow."]}}